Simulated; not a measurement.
{"formula": "ScCo4Sn6", "space_group": "I-42m", "property": "magnetic ground state among collinear orders", "method": {"name": "r²SCAN", "program": "dft", "known_error": "On metals of V to Ni other than oxides and halides in our tests, it told rightly whether a magnet has a net moment or is an antiferromagnet in 82 of 96, made strong magnets' net moments 14% too large on average, and gave moments to 13 of 22 that have no magnetic order. Its competing phases and elements may have used any of our builds. Put on one zero, their energies agreed within 0.13 meV per atom in nine of ten, but about one magnetic run in fifty ended in another state."}, "notes": ["The moments are spins alone, and a site's is that within a sphere whose radius is about 0.4 of its atom's shortest bond.", "The values with spin–orbit coupling rest on a further run, with no atom moved and the spins started along c. All the others leave it out.", "The polarisation is averaged over about 0.1 eV.", "Moments that are too large can reverse the polarisation's sign, as they do in iron.", "r²SCAN puts the magnetic metals Cr, Fe and Co too low in energy beside many of their compounds, so one that has been made can seem unstable, most of all where that element is among its competing phases. r²SCAN puts grey tin, the reference for Sn, about 0.1 eV per atom too far below white tin, the metal (against the real difference in Mehl et al., arXiv:2010.07168). So a metal's formation energy can be about 0.1 eV too high for each Sn atom, as our fit to measured intermetallics also finds, with a wide scatter. That changes its energy above the hull only where elemental Sn is a competing phase.", "In our tests r²SCAN made most magnetic metals' net moments too large, a few by over half. A weak moment can be several times too large, and even a large one may not be real."], "caution": "Some of these results are doubtful; see the notes after them.", "structure": {"cell": {"a": 6.589, "c": 9.313}, "sites": [["Sc", "2a", 0, 0, 0], ["Co", "8i", 0.177, 0.177, 0.4284], ["Sn", "4c", 0, 0.5, 0], ["Sn", "8i", 0.1675, 0.1675, 0.7115]], "relaxed_in": "r²SCAN", "starting_structure": "a calculated one from the Open Quantum Materials Database"}, "values": {"magnetic_order": "ferromagnetic", "kind_of_order_is_decided_in_this_method": true, "net_moment_μB_per_formula_unit": 1.42, "magnetisation_T": 0.082, "site_moments_μB": {"Sc": 0.12, "Co": 0.38}, "spin_polarisation_at_fermi_level_percent": 6, "with_spin_orbit": {"sizes_of_spin_moments_μB": {"Co": 0.39}, "net_spin_moment_μB_per_formula_unit": 1.47}, "without_it_on_the_same_k_points": {"sizes_of_spin_moments_μB": {"Co": 0.39}, "net_spin_moment_μB_per_formula_unit": 1.48}, "list_of_orders": [{"order": "parallel spins", "energy_meV_per_magnetic_atom": 0}, {"order": "spins opposed in all of the Co–Co pairs at 4.46 Å and half at 4.78 Å", "energy_meV_per_magnetic_atom": 5.4}, {"order": "spins opposed in half of the Co–Co pairs at 4.46 Å and half at 4.78 Å", "energy_meV_per_magnetic_atom": 6.0}, {"order": "spins opposed in none of the Co–Co pairs at 4.46 Å and all at 4.78 Å (0.2 μB on Co)", "energy_meV_per_magnetic_atom": 8.9}]}, "ground_state": {"method": "r²SCAN", "program": "dft", "energy_above_hull_meV_per_atom": 56}, "notes_on_the_results": {"notes": ["By their coarse meshes of k-points, the list's energies can be several meV off.", "DFT often gives a metal weak moments that the real one lacks, so this one's may not be real.", "This is the lowest state found from nine collinear starts. The list's distances and energies, per Co, are from rougher runs with fewer k-points, on the structure relaxed from parallel spins. With the full k-points, and relaxed only where that promised a gain, the best other state lies 7.2 meV per Co higher. The list leaves out the state without moments, which lies at +9.0."]}}